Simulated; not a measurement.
{"formula": "LiMnPO4", "space_group": "Pnma", "property": "relaxed structure and ground state", "method": {"name": "r²SCAN+rVV10", "program": "dft", "in_general": "The crystal is relaxed with density functional theory in a plane-wave PAW code, using r²SCAN+rVV10, with spin. That is r²SCAN, a meta-GGA functional, with the nonlocal rVV10 term for dispersion forces. DFT starts from a learned potential's guess (PET-MAD or PET-OMat) where that lies near the starting structure, and from the starting structure too where the guess goes far. A few collinear magnetic orders are tried wherever a moment survives, and the relaxation keeps the starting symmetry unless such an order lowers it. All this is at 0 K, for perfectly ordered crystals, without zero-point energy, spin–orbit coupling or a Hubbard U."}, "values": {"volume_Å3_per_atom": 10.57, "density_g_per_cm3": 3.52, "formation_energy_eV_per_atom": -2.467, "cohesive_energy_eV_per_atom": 5.33, "band_gap_eV": 3.47, "least_direct_gap_eV": 3.62, "magnetic_order": "antiferromagnetic", "net_spin_moment_μB_per_formula_unit": 0.0, "largest_atomic_spin_moment_μB": 4.19}, "structure": {"cell": {"a": 10.356, "b": 6.076, "c": 4.702}, "sites": [["Li", "4a", 0, 0, 0], ["Mn", "4c", 0.2195, 0.25, 0.4689], ["P", "4c", 0.4094, 0.25, 0.9097], ["O", "4c", 0.0472, 0.25, 0.715], ["O", "4c", 0.4064, 0.25, 0.2339], ["O", "8d", 0.1608, 0.5481, 0.2769]], "relaxed_in": "r²SCAN+rVV10", "starting_structure": "a measured one from the Crystallography Open Database", "before_relaxation": {"space_group": "Pnma", "cell": {"a": 10.46, "b": 6.1, "c": 4.744}, "sites": [["Li", "4a", 0, 0, 0], ["Mn", "4c", 0.2183, 0.25, 0.4719], ["P", "4c", 0.4077, 0.25, 0.9081], ["O", "4c", 0.0439, 0.25, 0.7073], ["O", "4c", 0.4032, 0.25, 0.2336], ["O", "8d", 0.1609, 0.5492, 0.2781]]}}, "measured": ["Measured at an unlisted temperature: a = 10.460 Å, b = 6.100 Å and c = 4.744 Å (Geller and Durand, Acta Crystallographica, 1960; COD 9011037). The relaxed volume is 2.3% smaller. In the measured cell, the relaxed fractional coordinates put every atom within 0.05 Å of its measured place."], "notes_on_the_results": {"notes": ["Relaxed LiMnPO₄: space group Pnma, 28 atoms in the primitive cell, 10.57 Å³ per atom, 3.52 g/cm³", "Neighbours: Li has 6 O (2 at 2.08, 2 at 2.13 and 2 at 2.19 Å) [LiO₆ octahedron, angles 72 to 108°]. Mn has 6 O at 2.11 to 2.27 Å [MnO₆ octahedron, angles 66 to 118°]. P has 4 O (1 at 1.52, 1 at 1.54 and 2 at 1.56 Å). O1 has 1 P at 1.54 Å, 2 Li at 2.08 Å and 1 Mn at 2.13 Å. O2 has 1 P at 1.52 Å, 2 Li at 2.19 Å and 1 Mn at 2.23 Å. O3 has 1 P at 1.56 Å, 2 Mn at 2.11 and 2.27 Å and 1 Li at 2.13 Å. The shortest Li–Li distance is 3.04 Å, Li–Mn 3.28 Å and Mn–Mn 3.89 Å.", "Formation energy: −2.467 eV per atom, from bcc Li (space group Im-3m), antiferromagnetic δ-Mn (space group Im-3m, lower in r²SCAN+rVV10 than its usual form), black P (space group Cmce; measured enthalpies usually start from red P or else from white P, which lies higher) and O₂ molecules.", "Magnetism: antiferromagnetic, with no net moment. Spins are opposed in all of the Mn–Mn pairs at 3.89 Å and in none at 4.70 Å. The spins form alternating (010) layers, 3.0 Å apart. The moments within atomic spheres, whose radii are about 0.4 of each atom's shortest bond and so grow with it, are Mn ±4.19 μB.", "This is the lowest state found from 13 collinear starts. On the structure relaxed from parallel spins, rougher runs with fewer k-points give the states these energies in meV per Mn, by the share of Mn–Mn pairs that are opposed: this order (all at 3.89 Å, none at 4.70 Å and all at 5.48 Å), −22; all at 3.89 Å, none at 4.70 Å and none at 5.48 Å, −19.4; half at 3.89 Å, all at 4.70 Å and all at 5.48 Å, −13.3; half at 3.89 Å, none at 4.70 Å and half at 5.48 Å, −13.2; parallel, 0. With the full k-points, and relaxed only where that promised a gain, this state lies 22 meV per Mn below parallel spins. Relaxing this order promised next to no gain, so its structure is the one to which the parallel start relaxed. The list leaves out further states, from −13.2 up.", "Band gap (r²SCAN+rVV10): 3.47 eV, indirect, from the zone-boundary point k = (0, 0.5, 0) to Γ. The least direct gap is 3.62 eV, at Γ. Here k is in the reciprocal axes of the conventional cell."]}, "run_times": {"this_calculation": ["The learned potential PET-OMat, first guess at the structure, which DFT may not use (28 atoms): 9 s on 4 vCPUs (AMD EPYC).", "r²SCAN+rVV10 single point, 13 runs (spin-polarised): from 5 s (28 atoms, 24 k-points, light settings) to 24 s (28 atoms, 36 k-points) on 16 vCPUs, summing to 2.6 min.", "r²SCAN+rVV10 single point, 7 runs (28 atoms, spin-polarised, light settings): from 16 s to 22 s (both of those: 24 k-points) on 4 vCPUs (AMD EPYC), summing to 2.1 min.", "r²SCAN+rVV10 relaxation (28 atoms, 36 k-points, spin-polarised, 7 steps): 13 s on 16 vCPUs (AMD EPYC).", "r²SCAN+rVV10 single point with band energies, 3 runs (28 atoms, 126 k-points, spin-polarised): from 15 s (bands at 7 k-points) to 35 s (bands at 73 k-points) on 16 vCPUs (AMD EPYC), summing to 74 s.", "Together these used 74 vCPU-minutes."]}}